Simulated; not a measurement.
{"formula": "Sr3Al2ZrO8", "space_group": "P-3m1", "property": "orbital make-up of the electronic states", "method": {"name": "r²SCAN, with Löwdin's projections of the states", "program": "our DFT code", "known_error": "In our tests on 61 crystals, our DFT code and VASP agreed within 0.05 eV on a centre and 1 point on a share nine times in ten, but another choice of orbitals often changes a share by 10 to 60% of itself, and typically moves a centre by 0.1 eV, or by 0.3 for an early metal's d and 0.7 for a metal's p."}, "notes": ["Our DFT code projects the states on free atoms' orbitals, made orthogonal by Löwdin's method, and our own script averages over energy, so counts and shares are approximate.", "A shell's centre is the mean energy of the middle 80% of its filled states, over all its element's atoms, and its marks are the means around their 10% and 90% points. Its count includes its share of the bonds, so a formally empty shell has one too.", "What a shell has below the lowest energy that is counted, as in the 2s bands of N, O and F, is left out, so its count can be short.", "Energies are from the valence-band top, and states are counted down to −12 eV. A shell may have gaps between its marks, so its centre is a mean and needn't be a level. Weight in a distant band can pull a mark far out, and the centre too.", "The shares of the highest filled and the lowest empty state are means over any states that are degenerate with them. Those within 0.3 eV can differ, since a flatter band nearby can outweigh that state.", "The rest of the states lies in shells that aren't named, such as most elements' outer s, or in no orbital, as between the atoms. Most metals' empty p shells aren't projected on, so their neighbours' counts and shares take in part of that weight.", "The empty d shell of Sr is projected on for the shares, and not for the counts.", "The d shell of Sr is wide enough to take in part of the neighbours' states, so its weight in the filled states can be too high.", "The remaining notes are on the crystal's structure and ground state.", "The gap in r²SCAN is typically 20 to 30% too narrow, by our tests."], "structure": {"cell": {"a": 5.635, "c": 7.092}, "sites": [["Sr", "1a", 0, 0, 0], ["Sr", "2d", "1/3", "2/3", 0.3432], ["Al", "2d", "1/3", "2/3", 0.7883], ["Zr", "1b", 0, 0, 0.5], ["O", "2d", "1/3", "2/3", 0.0267], ["O", "6i", 0.17, 0.83, 0.6767]], "relaxed_in": "r²SCAN", "starting_structure": "a calculated one from the Alexandria database"}, "values": {"filled_shells": {"Al 3p": {"electrons_per_atom": 0.7, "centre_eV": -3.03, "lower_mark_eV": -4.5, "upper_mark_eV": -1.1}, "Zr 4d": {"electrons_per_atom": 1.9, "centre_eV": -3.82, "lower_mark_eV": -5.2, "upper_mark_eV": -2.4}, "O 2p": {"electrons_per_atom": 5.2, "centre_eV": -2.28, "lower_mark_eV": -4.4, "upper_mark_eV": -0.6}}, "shares_within_0.3_eV_of_the_valence_band_top_percent": {"O 2p": 92, "Sr 4d": 5, "Al 3p": 1, "the rest": 2}, "shares_within_0.3_eV_of_the_conduction_band_bottom_percent": {"Zr 4d": 45, "Sr 4d": 13, "O 2p": 8, "Al 3p": 6, "the rest": 28}, "shares_of_the_highest_filled_state_percent": {"O 2p": 95, "Sr 4d": 3, "Al 3p": 1, "the rest": 1}, "shares_of_the_lowest_empty_state_percent": {"Zr 4d": 37, "Sr 4d": 13, "Al 3p": 6, "O 2p": 5, "the rest": 39}}, "ground_state": {"method": "r²SCAN", "program": "our DFT code", "energy_above_hull_meV_per_atom": 71, "magnetic_order": "none"}, "run_times": {"this_property": ["Our DFT code, r²SCAN single point with density of states, 2 runs (14 atoms, 100 k-points, 1,152-point k-mesh for the density of states): 14 s each on 16 vCPUs (AMD EPYC).", "Of these, the runs added for the analysis of the shells (methods run: r²SCAN) used 3.7 vCPU-minutes.", "Of these, the runs added for the analysis of the band edges (methods run: r²SCAN) used 3.7 vCPU-minutes.", "A calculation may also rest on runs that weren't added for it."]}}